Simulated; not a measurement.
{"formula": "FeCo2Ni", "space_group": "P4/mmm", "property": "band gap", "method": {"name": "HSE06, without phonons or spin–orbit coupling", "program": "dft", "known_error": "In our tests HSE06 closed several narrow gaps, of up to 0.3 eV, and an optical one of 0.75 eV. A zero can also be false where the real crystal has a lower symmetry."}, "notes": ["The remaining notes are on the crystal's structure and ground state.", "r²SCAN puts the magnetic metals Cr, Fe and Co too low in energy beside many of their compounds, so one that has been made can seem unstable, most of all where that element is among its competing phases.", "r²SCAN can give a metal moments that are too large, or that the real one lacks, and can choose the wrong order."], "structure": {"cell": {"a": 3.484, "c": 3.609}, "sites": [["Fe", "1a", 0, 0, 0], ["Co", "2e", 0, 0.5, 0.5], ["Ni", "1c", 0.5, 0.5, 0]], "relaxed_in": "r²SCAN", "starting_structure": "a calculated one from the Alexandria database"}, "values": {"band_gap_eV": 0.0}, "ground_state": {"method": "r²SCAN", "program": "dft", "energy_above_hull_meV_per_atom": 66, "band_gap_eV": 0.0, "magnetic_order": "ferromagnetic"}, "notes_on_the_results": {"notes": ["Neither spin has a gap at the Fermi level in HSE06."]}, "run_times": {"this_property": ["HSE06 single point with band energies (4 atoms, 384 k-points, bands at 6 k-points, spin-polarised): 22 s on 16 vCPUs (AMD EPYC).", "HSE06 single point (4 atoms, 384 k-points, spin-polarised): 16 s on 16 vCPUs (AMD EPYC).", "Together these used 10 vCPU-minutes."]}}